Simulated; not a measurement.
{"formula": "Rb2TeI6", "space_group": "Fm-3m", "property": "relaxed structure and ground state", "method": {"name": "revPBE", "program": "dft", "in_general": "The crystal is relaxed with density functional theory in a plane-wave PAW code, using revPBE, a GGA functional, with spin. DFT starts from a learned potential's guess (PET-MAD or PET-OMat) where that lies near the starting structure, and from the starting structure too where the guess goes far. A few collinear magnetic orders are tried wherever a moment survives, and the relaxation keeps the starting symmetry unless such an order lowers it. All this is at 0 K, for perfectly ordered crystals, without zero-point energy, spin–orbit coupling, a Hubbard U or long-range dispersion forces.", "caveats": ["Spin–orbit coupling, which is left out, may narrow this gap. In our tests on 207 iodides, pooled over methods from PBE and r²SCAN to hybrids and G₀W₀, it took 0.2 eV off the gap in the median, and up to 0.5."]}, "values": {"volume_Å3_per_atom": 53.31, "density_g_per_cm3": 3.67, "formation_energy_eV_per_atom": -0.769, "band_gap_eV": 1.63, "least_direct_gap_eV": 1.85, "magnetic_order": "none"}, "structure": {"cell": {"a": 12.427}, "sites": [["Rb", "8c", 0.25, 0.25, 0.25], ["Te", "4a", 0, 0, 0], ["I", "24e", 0.2407, 0, 0]], "relaxed_in": "revPBE", "starting_structure": "a calculated one from the Materials Cloud three-dimensional crystals database, as copied in the data set Massive Atomic Diversity", "before_relaxation": {"space_group": "Fm-3m", "cell": {"a": 11.494}, "sites": [["Rb", "8c", 0.25, 0.25, 0.25], ["Te", "4a", 0, 0, 0], ["I", "24e", 0.2546, 0, 0]]}}, "notes_on_the_results": {"notes": ["Relaxed Rb₂TeI₆: space group Fm-3m, 9 atoms in the primitive cell, 53.31 Å³ per atom, 3.67 g/cm³", "Neighbours: Rb has 12 I at 4.40 Å [RbI₁₂ cuboctahedron]. Te has 6 I at 2.99 Å [TeI₆ octahedron]. I has 1 Te at 2.99 Å and 4 Rb at 4.40 Å.", "Formation energy: −0.769 eV per atom, from bcc Rb (space group Im-3m), trigonal Te (space group P3_121) and solid I₂ (space group Cmce).", "Magnetism: no moments survive from a start with parallel spins.", "Band gap (revPBE): 1.63 eV, indirect, from Γ to L. The least direct gap is 1.85 eV, at L. Spin–orbit coupling, which is left out, may narrow this gap. In our tests on 207 iodides, pooled over methods from PBE and r²SCAN to hybrids and G₀W₀, it took 0.2 eV off the gap in the median, and up to 0.5."]}, "run_times": {"this_calculation": ["revPBE single point (9 atoms, 3×3×3 k-mesh, spin-polarised): 6 s on 4 vCPUs (AMD EPYC).", "revPBE relaxation, 2 runs (9 atoms): 10 s (3×3×3 k-mesh, 6 steps) and 10 s (5×5×5 k-mesh, 2 steps) on 4 vCPUs.", "revPBE single point with band energies, 2 runs (9 atoms, 3×3×3 k-mesh): 12 s (bands at 13 k-points) and 16 s (bands at 22 k-points) on 4 vCPUs (Intel Xeon).", "Together these used 3.6 vCPU-minutes."]}}